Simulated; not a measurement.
{"formula": "BaCuP", "space_group": "P-6m2", "property": "band gap under pressure", "method": {"name": "r²SCAN, from cells of slightly less and more volume with the shape and atoms relaxed, at 0 K", "program": "dft", "known_error": "In our tests of r²SCAN on nine mostly stiff crystals without moments, the gap's dE/d ln V was on average 1.0 eV from the measured one and its dE/dP 7 meV per GPa, though a soft crystal's error per GPa can be many times that."}, "caution": "Some of these results are doubtful; see the notes after them.", "structure": {"cell": {"a": 4.176, "c": 4.614}, "sites": [["Ba", "1a", 0, 0, 0], ["Cu", "1d", "1/3", "2/3", 0.5], ["P", "1f", "2/3", "1/3", 0.5]], "relaxed_in": "r²SCAN", "starting_structure": "a calculated one from the Open Quantum Materials Database"}, "values": {"gap_slope_with_pressure_meV_per_GPa": -7.6, "gap_slope_with_log_volume_eV": 0.48, "least_direct_gap_slope_with_log_volume_eV": -0.19, "hydrostatic_bulk_modulus_GPa": 63.4}, "ground_state": {"method": "r²SCAN", "program": "dft", "energy_above_hull_meV_per_atom": 0, "band_gap_eV": 0.15, "magnetic_order": "none"}, "notes_on_the_results": {"notes": ["With 1% less and more volume (steps of 0.01 in ln V), and the shape and atoms relaxed, the pressure changes by +0.65 and −0.62 GPa, which is a bulk modulus of 63.4 GPa. Each 1% of volume changes a by 0.32% and c by 0.37%.", "The r²SCAN gap changes by −5 meV when squeezed and by +5 meV when stretched, so dE/d ln V is 0.48 eV and dE/dP is −7.6 meV per GPa.", "The least direct gap changes by +1 meV when squeezed and by −2 meV when stretched, so its dE/d ln V is −0.19 eV and its dE/dP is 2.9 meV per GPa.", "A slope of under 1 eV in the volume is within the method's error, so even its sign is unsure.", "The remaining notes are on the crystal's structure and ground state.", "In r²SCAN, a gap as narrow as this crystal's is often half the real one, or less."]}, "run_times": {"this_property": ["r²SCAN relaxation in a fixed cell, 5 runs (3 atoms, 648 k-points, 1 step): 10 to 14 s each on 4 vCPUs (Intel Xeon), summing to 61 s.", "r²SCAN single point with band energies, 3 runs (3 atoms, 448 k-points, bands at 169 k-points): 12 to 14 s each on 4 vCPUs (Intel Xeon), summing to 38 s.", "Together these used 6.6 vCPU-minutes."]}}